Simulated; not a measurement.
{"formula": "V2SeS3", "space_group": "Pm", "property": "Bader charges", "method": {"name": "r²SCAN+rVV10, with Bader's analysis of the density", "program": "our DFT code", "known_error": "In our tests on over 100 crystals, our DFT code's and VASP's mean charges of an element differed by 0.01 e in the median, and by about 0.3 e at most, in perchlorates, where our DFT code's match a calculation with all the electrons."}, "notes": ["A Bader charge is not an oxidation state: in a salt it's usually smaller, and in an alloy it also counts how the atoms share the space.", "Our own script averages the atoms' charges, and gives any maximum of the density on a bond between two like atoms of a non-metal or metalloid to those atoms.", "Electrons between the atoms, as in an electride, count as an atom's unless the density has a maximum there.", "The remaining notes are on the crystal's structure and ground state.", "Without a U, r²SCAN+rVV10 can turn an insulating sulfide or selenide with moments into a metal, as r²SCAN did GaV₄S₈ in our tests, though most such metals had no gap in HSE06 either.", "r²SCAN+rVV10 can give a metal moments that are too large, or that the real one lacks, and can choose the wrong order."], "caution": "The crystal's structure or ground state is in some doubt; see the notes after the results.", "values": {"mean_charges_e": {"V": 1.53, "Se": -0.6, "S": -0.82}, "mean_basin_volumes_Å3": {"V": 8.9, "Se": 24.7, "S": 22.5}}, "structure": {"cell": {"a": 5.782, "b": 3.266, "c": 5.821, "beta": 89.82}, "sites": [["V", "1a", 0, 0, 0], ["V", "1b", 0.459, 0.5, -0.0043], ["Se", "1a", 0.6515, 0, 0.7318], ["S", "1a", 0.315, 0, 0.2455], ["S", "1b", 0.1487, 0.5, 0.7452], ["S", "1b", 0.8107, 0.5, 0.2216]], "relaxed_in": "r²SCAN+rVV10", "starting_structure": "a calculated one from the Open Quantum Materials Database"}, "ground_state": {"method": "r²SCAN+rVV10", "program": "our DFT code", "energy_above_hull_meV_per_atom": 52, "magnetic_order": "ferromagnetic", "kind_of_order_is_decided_in_this_method": false}, "notes_on_the_results": {"notes": ["The remaining notes are on the crystal's structure and ground state.", "The magnetic order is undecided, since the lowest states are too close to rank with confidence."]}, "run_times": {"this_property": ["Our DFT code, r²SCAN+rVV10 single point with Bader charges (6 atoms, 792 k-points, spin-polarised): 45 s on 16 vCPUs (AMD EPYC)."]}}